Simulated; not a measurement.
{"formula": "Y3In11", "space_group": "Immm", "property": "optical response and colour of a metal", "method": {"name": "r²SCAN", "program": "dft", "known_error": "In our tests on 21 metals, its reflectance near 633 nm missed the measured one by 4 percentage points in the median, but by 19 to 28 in copper, TiN and AuAl₂, and in an earlier test by 38 in VN."}, "notes": ["The spectrum is that of independent particles, without local fields or spin–orbit coupling. The free electrons' damping isn't calculated, but taken as 0.1 eV. The transitions between bands are smeared by 0.1 eV, and their lifetimes, which would smooth peaks and dips, are left out.", "A reflectance is a flat surface's at normal incidence, and the colour is that of its mirror reflection in daylight. They and ε are means over polarisations. The film is free-standing and has that mean ε, and the sunlight is AM1.5G. The sphere is far smaller than the wavelength, and a value for a range is a mean over photon energy. The dip is the lowest clear local minimum from 390 to 750 nm, and its place is only rough.", "The lowest plasmon is taken as the first energy at which ε₁ rises through zero with an ε₂ under 2, or under 5 if that zero is sharp. The strongest peak of energy loss can lie far higher. Over 8 eV ε₁ often grazes zero, so the plasmon can be many eV wide, and another zero could have counted. Its energy hasn't been tested against measurement."], "values": {"unscreened_plasma_energy_of_free_electrons_eV": 4.21, "least_unscreened_plasma_energy_over_polarisations_eV": 3.97, "polarisation_of_plasmon_and_onset": "along b", "lowest_plasmon_eV": 11.58, "interband_onset_eV": null, "reflectance_percent": {"450 nm": 69, "550 nm": 68, "633 nm": 68, "650 nm": 69}, "permittivity_at_633_nm": {"ε1": -13, "ε2": 28}, "dip_in_reflectance": {"wavelength_nm": 520, "reflectance_percent": 67}, "interband_ε2": {"0.5 eV": 122, "0.75 eV": 75, "1 eV": 65, "1.25 eV": 47, "1.5 eV": 39, "2 eV": 28, "3 eV": 15, "5 eV": 3.7}, "plasmonic_quality_−ε1/ε2_at_633_nm": 0.45, "colour_CIELAB": {"L*": 86, "a*": 1, "b*": -1, "C*": 1}, "sunlight_absorbed_by_an_opaque_piece_percent": 29, "daylight_through_a_10_nm_film_percent": 15, "width_of_hyperbolic_range_eV": 0.0, "absorption_of_a_small_sphere_in_water_um2_per_um3": {"400 to 700 nm": 10, "700 to 1350 nm": 3.0}, "mean_interband_ε2_from_800_to_2500_nm": 64}, "structure": {"cell": {"a": 4.484, "b": 12.271, "c": 13.168}, "sites": [["Y", "2a", 0, 0, 0], ["Y", "4i", 0, 0, 0.3118], ["In", "2d", 0.5, 0, 0.5], ["In", "4h", 0, 0.1818, 0.5], ["In", "8l", 0, 0.2811, 0.1519], ["In", "8l", 0, 0.3829, 0.3546]], "relaxed_in": "r²SCAN", "starting_structure": "a guess, made by putting other elements into a known structure and scaling its cell"}, "ground_state": {"method": "r²SCAN", "program": "dft", "energy_above_hull_meV_per_atom": 157, "magnetic_order": "none"}, "notes_on_the_results": {"notes": ["The free electrons' plasma energy is 4.21 eV (4.0 along a, 4.6 along b and 4.0 along c). The plasmon is given for light polarised along b, where the crystal conducts best. With the transitions between bands, the lowest plasmon lies at 11.58 eV, where that polarisation's ε₁ rises through zero and ε₂, with the free electrons' part, is 0.16.", "For light polarised along b, the ε₂ of the transitions between bands is already over 1 at 0.3 eV, the lowest energy that is looked at, so no onset is given. A clear window, in which it stays under 1 just above the plasmon, is looked for only where the plasmon lies under 5 eV.", "At 633 nm, depending on the polarisation, it reflects 66% along a, 71% along b and 68% along c, a contrast of 5 points.", "The absorption of a small sphere of it in water has no strong, clear peak between 0.5 and 5 eV, but rises to 88 μm² per μm³ by 5 eV. The sphere's plasmon needs ε₁ near −3.5 and a small ε₂."]}, "run_times": {"this_property": ["r²SCAN single point with independent-particle optics (14 atoms, 160 k-points, 80-point k-mesh for the optics, 205 bands, k·p interpolation between the k-points): 3.3 min on 4 vCPUs (Intel Xeon)."]}}